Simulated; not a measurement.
{"material": "amorphous La₇₇Lu₂₃ oxynitride with 14% N", "nominal_atomic_percent": {"La": 32.06, "Lu": 9.58, "N": 8.17, "O": 50.19}, "how_its_cells_were_made": "The learned potential PET-MAD-S 1.6 cooled 6 melts of about 98 atoms (starting temperature 4000 to 4500 K) at 87 to 99 K/ps, with its pressure corrected to DFT's, to 45% of their starting temperature, and then to 300 K in a few ps. VASP, in r²SCAN+rVV10 without spin, then relaxed each glass's atoms and volume at 0 K. Springs kept the hot anions from pairing. So fast a quench leaves more disorder than a real glass has, and the composition may really crystallise or unmix.", "cell": "Number 3 of 6. One cell's values scatter about the glass's.", "atoms_in_the_cell": {"La": 31, "Lu": 9, "N": 8, "O": 48}, "structure": {"method": "A learned potential's quench, last relaxed in r²SCAN+rVV10 by our DFT code.", "cubic_cell_side_angstrom": 11.721, "positions_angstrom": {"La": [[5.59, 6.98, 4.84], [2.63, 3.82, 5.73], [10.33, 11.62, 10.37], [8.52, 4.95, 5.7], [2.54, 1.83, 2.68], [8.8, 2.08, 1.01], [5.85, 0.18, 11.29], [6.47, 5.86, 11.32], [5.75, 10.24, 5.67], [0.2, 8.71, 8.79], [10.06, 10.1, 6.34], [2.06, 11.04, 6.45], [8.83, 6.56, 2.42], [5.13, 9.0, 1.74], [11.2, 5.29, 7.61], [3.65, 1.42, 8.63], [8.19, 9.22, 11.48], [0.17, 8.07, 0.79], [6.24, 3.78, 2.65], [8.07, 7.63, 8.29], [2.18, 11.13, 11.21], [11.51, 1.76, 7.87], [2.3, 9.34, 3.57], [5.25, 5.07, 8.05], [2.64, 5.75, 2.01], [9.98, 5.26, 10.88], [11.4, 11.63, 2.62], [8.07, 2.78, 8.86], [8.48, 10.09, 3.15], [4.42, 8.98, 9.22], [11.18, 4.01, 3.11]], "Lu": [[5.77, 0.5, 2.92], [0.54, 2.78, 11.34], [11.47, 7.35, 4.83], [1.87, 5.73, 10.29], [4.03, 3.52, 11.29], [8.95, 1.65, 5.3], [2.57, 7.34, 6.6], [7.53, 11.18, 8.36], [5.7, 1.88, 5.9]], "N": [[6.69, 10.72, 1.46], [1.23, 8.93, 5.8], [5.58, 0.26, 7.44], [10.11, 5.73, 4.26], [0.17, 1.94, 1.66], [2.1, 4.17, 0.26], [4.68, 2.31, 3.9], [3.71, 1.36, 11.11]], "O": [[2.81, 10.78, 8.82], [9.16, 0.77, 7.46], [4.27, 8.72, 6.6], [9.65, 11.56, 0.88], [3.96, 5.73, 6.08], [9.97, 2.72, 10.77], [8.09, 4.64, 0.88], [0.13, 9.85, 10.76], [3.52, 4.55, 9.51], [8.48, 7.04, 10.56], [10.82, 5.63, 1.29], [7.92, 0.74, 10.15], [10.4, 7.51, 7.2], [11.6, 6.86, 10.18], [7.72, 9.66, 6.82], [4.2, 9.97, 11.41], [9.62, 8.62, 1.5], [1.11, 5.78, 6.06], [7.42, 2.94, 6.4], [6.24, 3.73, 9.89], [6.72, 8.83, 3.91], [9.39, 9.82, 9.13], [7.04, 0.45, 4.59], [5.78, 6.99, 9.34], [6.45, 1.88, 1.31], [3.89, 7.53, 3.26], [1.6, 0.15, 4.07], [0.95, 7.44, 3.01], [0.07, 11.17, 7.56], [1.86, 1.82, 7.0], [1.3, 10.16, 1.63], [2.3, 7.39, 8.67], [10.45, 3.17, 6.24], [1.82, 3.83, 3.56], [2.28, 7.12, 0.21], [10.0, 8.82, 4.39], [9.91, 11.65, 4.54], [6.56, 9.85, 9.75], [8.97, 2.77, 3.4], [6.92, 6.37, 6.7], [4.39, 10.7, 3.52], [4.86, 4.83, 1.14], [0.33, 4.18, 9.46], [4.41, 3.04, 7.07], [0.68, 1.08, 10.06], [6.84, 7.66, 1.01], [7.11, 5.54, 3.87], [8.99, 4.97, 8.44]]}}, "density": {"method": "The volume that VASP's r²SCAN+rVV10 gave after the learned potential's quench.", "known_error": "It was 4% from the measured density (root mean square) in 45 oxide glasses and dense films.", "g_per_cm3": 6.97}, "thermal_conductivity": {"method": "Calculated by the harmonic theory of Allen and Feldman, in r²SCAN+rVV10 without spin, by our plane-wave PAW DFT code. That relaxed the cell's atoms again at its volume, to 0.003 eV/Å, and found its force constants by perturbation theory, at 500 eV and Γ. They were interpolated to 4×4×4 wavevectors, with the long-ranged forces of the Born charges. A mode's diffusivity sums its couplings to the others by the heat flux, and we gave that sum's delta function a Gaussian's standard deviation of 0.81 meV, which is four spacings of the lower half of the modes. The modes have Bose–Einstein statistics, and the structure is frozen at every temperature. Anharmonicity, the long free paths of sound waves, any electrons' heat and a film's interfaces are left out.", "known_error": "It usually reads low, and it failed its check on films. For about 55 bulk oxide glasses at room temperature, it gave a median 0.8 of the measured value, and 0.65 to 1.1 for eight in ten. About a quarter of those were measured as diffusivities, which we multiplied by our own heat capacities. For 19 oxide and nitride films the median was 0.8 too, but that range was 0.5 to 1.6, and it predicted the changes between one laboratory's films no better than assuming none. In–Zn and In–Ga–Zn oxides read 0.45 to 0.75, and no oxide of Hf or Zr could be checked. Other temperatures are nearly unchecked, and the cold values can be much lower still, as Si₃N₄'s was at 100 K.", "cautions": ["Some of these results are doubtful; see the notes after them."], "at_300_k_w_per_m_k": 0.757, "along_x_y_and_z_at_300_k_w_per_m_k": [0.761, 0.764, 0.745], "by_temperature_w_per_m_k": {"100 K": 0.461, "150 K": 0.591, "200 K": 0.672, "250 K": 0.723, "300 K": 0.757, "400 K": 0.795, "500 K": 0.815, "600 K": 0.826}, "notes_on_the_results": {"cautions": ["In this cell, some interpolated modes away from Γ are imaginary, and are left out."]}}, "dielectric_response": {"method": "Perturbation theory in r²SCAN+rVV10 by our DFT code, on a shifted 2×2×2 mesh, with the ions' part from the harmonic modes at Γ. One soft mode can dominate that part in a cell.", "known_error": "These weren't themselves checked against measurements. In 356 oxide cells both constants were a median 2% above those of a method in VASP, whose static constant erred by about 25% against measured oxides. That one was 1.6 to 1.8 times too high for five of nine films with much La or Zr, and only 0.4 to 0.6 of the four highest measured constants, those of Nb₂O₅, SrTa₂O₆, LaLuO₃ and a bismuth borate.", "electronic_dielectric_constant": 4.82, "static_dielectric_constant": 28.5, "mean_born_charges_e": {"La": 4.08, "Lu": 3.35, "N": -3.33, "O": -2.71}}, "run_times": ["r²SCAN+rVV10 relaxation, perturbation theory with a field and Allen–Feldman sums in our DFT code (96 atoms): 901 s on 16 vCPUs (Intel Xeon)."]}